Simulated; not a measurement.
{"formula": "CaTaWO6", "space_group": "P4_2nm", "property": "effective masses", "method": {"name": "r²SCAN+U without spin–orbit coupling or phonons, as the bare bands' conductivity masses, averaged over each edge's carriers at 300 K", "program": "The DFT code and BoltzTraP2 26.3.1"}, "notes": ["A carrier's mass is the harmonic mean over directions.", "The distance to the next band is the least at one k-point, among the states within 0.1 eV of the edge.", "A density-of-states mass is that of one band with both spins which would hold as many carriers.", "Spin–orbit coupling on its heavy atoms can change the masses markedly.", "The moments are held in their order, which a real crystal may have lost at 300 K. Another order, even of nearly the same energy, can halve or double a heavy mass.", "These masses can depend strongly on the U, and with the same U two codes differed by a quarter in one of our tests. Real carriers in such a crystal may hop as small polarons, which are left out.", "Coordinates of k are in the reciprocal axes of the conventional cell.", "The remaining notes are on the crystal's structure and ground state.", "The gap in r²SCAN+U may be too narrow, but a U on Mo or W can also open a gap in a crystal that is really a metal.", "The magnetic orders were compared without spin–orbit coupling, which is strong on W, and can change which is lowest.", "r²SCAN+U can choose the wrong magnetic order, or give one to a crystal that really has none.", "A U can give moments to a compound with one d electron that really has none, as it does the metal SrVO₃, and VO₂, whose ions really pair."], "caution": "Some of these results are doubtful; see the notes after them.", "values": {"electron_mass_mₑ": 2.5, "electron_masses_by_direction_mₑ": {"in the ab plane": 4.1, "along c": 1.4}, "electron_density_of_states_mass_mₑ": 3.3, "effective_density_of_conduction_states_at_300_K_per_cm3": 1.5e+20, "conduction_bottom_at": "Γ", "distance_to_the_next_conduction_band_of_its_spin_eV": 0.0, "distance_to_the_conduction_bottom_of_the_other_spin_eV": 0.37, "hole_mass_mₑ": 12, "hole_masses_by_direction_mₑ": {"in the ab plane": 9.8, "along c": 26}, "hole_density_of_states_mass_mₑ": 11, "effective_density_of_valence_states_at_300_K_per_cm3": 9.6e+20, "valence_top_at": "near k = (0.5, 0.5, 0.2)", "distance_to_the_next_valence_band_of_its_spin_eV": 0.0, "distance_to_the_valence_top_of_the_other_spin_eV": 1.33}, "structure": {"cell": {"a": 4.826, "c": 9.645}, "sites": [["Ca", "2a", 0, 0, 0], ["Ta", "2a", 0, 0, 0.3391], ["W", "2a", 0, 0, 0.6684], ["O", "4c", 0.1754, 0.1754, 0.5031], ["O", "4c", 0.2176, 0.2176, 0.8145], ["O", "4c", 0.2226, 0.2226, 0.1936]], "relaxed_in": "r²SCAN+U (U = 3 eV on W)", "starting_structure": "a calculated one from the Alexandria database"}, "ground_state": {"method": "r²SCAN+U", "program": "dft", "energy_above_hull_meV_per_atom": 93, "magnetic_order": "ferromagnetic"}, "notes_on_the_results": {"notes": ["The valence band comes within 0.02 eV of its top at Γ too.", "HSE06 puts the valence top at A, so the holes' masses may differ from these.", "The remaining notes are on the crystal's structure and ground state.", "The lowest calculated mixture of competing phases rests on the fitted energy of W, with which that metal's compounds are usually off by 0.1 eV for each of its atoms, and seldom by over 0.3. Alloys and other metal-rich compounds of W are left out in r²SCAN+U, and one of them might lower the mixture."], "on_the_method": {"known_error": "We have no test on magnets or on bands as narrow as its holes', whose masses depend strongly on the functional and the U, and whose real carriers often hop as small polarons."}}, "run_times": {"this_property": ["r²SCAN+U single point with band energies, 7 runs (18 atoms, 256 k-points, spin-polarised): from 15 s (bands at 2 k-points) to 86 s (bands at 320 k-points) on 16 vCPUs (AMD EPYC), summing to 5.1 min.", "BoltzTraP2, band interpolation and Boltzmann transport (18 atoms, 7 bands, 436 irreducible k-points): 14 s on 4 vCPUs (AMD EPYC).", "Together these used 83 vCPU-minutes."]}}